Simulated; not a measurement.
{"material": "amorphous SiO₂/largely crystalline HfO₂ with an oxide layer of 50% Eu and 50% Zr", "family": "dipole layers between amorphous silica and largely crystalline hafnia", "design": {"dopant": "Zr", "codopant": "Eu", "share": 50}, "added_cations_1e14_per_cm2": {"Eu": 3.63, "Zr": 3.63}, "method": "Learned potentials made this structure. NEP89 quenched the two films, and PET-MAD relaxed them, and then, with every mass set to 25 u, melted the middle of the stack at 5000 K, held it at 3200 K for 4.5 ps, cooled it to 1400 K in 9 ps and then to 100 K, and relaxed it. r²SCAN in VASP at 420 eV (PAW, Γ point, dipole correction) then relaxed it for up to 12 steps, towards 0.12 eV/Å. Atoms tagged 0 stayed where the potentials put them, and those tagged 2 moved as one body. A threshold shift is the vacuum step of a blank, which is the same stack with a layer of HfO₂, less this stack's. The learned potential is poor for open 4f shells, so it melted Y in place of Eu, and only the DFT relaxation tells the two apart. There Eu is trivalent, with its 4f electrons held in the core, so their levels are left out of the gap. Our DFT code has no PAW file of Eu, Gd or Yb with 4f in the core, so VASP calculated these cells. The undoped ones are our DFT code's.", "check_against_measurements": "This method missed its check: for six elements, differences between mean shifts were 0.32 V off, where 0.25 was allowed and predicting no change gives 0.44. That supports a large change's direction, and not its size. The other quantities are unchecked. No measured shift was compared for Eu. No measured shift was compared for Zr.", "limits": "There is no silicon channel, gate metal or fixed charge, and the layer was put at the interface by hand. The potentials have no explicit long-range electrostatics. PET-MAD's energies favour large dipoles more than r²SCAN's do, so it probably exaggerates differences between layers. The slab's free faces can set its gap. The melt's height is fixed by an assumed volume for each oxide, which the added thickness mostly repeats.", "note": "This is one small glass. Its step scatters from glass to glass by 0.6 to 1.2 V, depending on the layer, so only the mean of many is a prediction. A state's shares are of its weight inside VASP's PAW spheres, and another division would give other shares.", "zero_of_the_shifts": "The blank only adds HfO₂ to HfO₂, which should shift nothing, yet its vacuum step lies 0.26 ± 0.05 V from that of the stack with no layer, for an unknown cause. So the zero of these shifts is unsure by about that much, and those from the blank were mostly more negative than the measured ones.", "threshold_shift_of_all_cells_V": {"mean": -0.274, "standard_error": 0.07, "cells": 127, "mean_from_the_stack_with_no_layer": -0.013}, "r2SCAN": {"vacuum_step_hafnia_less_silica_eV": -0.654, "slab_gap_eV": 4.352, "highest_filled_state_shares": {"O": 0.91, "Si": 0.0, "Hf": 0.07, "Eu": 0.01, "Zr": 0.0}, "lowest_empty_state_shares": {"O": 0.12, "Si": 0.0, "Hf": 0.35, "Eu": 0.05, "Zr": 0.48}, "threshold_shift_V": -1.175, "largest_force_left_eV_per_angstrom": 0.144, "dopants": {"Eu": {"effective_coordination_number": 5.6, "oxygen_bond_angstrom": 2.332, "share_of_its_oxygens_on_Si": 0.33, "share_of_its_oxygens_on_Hf": 0.56}, "Zr": {"effective_coordination_number": 5.32, "oxygen_bond_angstrom": 2.112, "share_of_its_oxygens_on_Si": 0.17, "share_of_its_oxygens_on_Hf": 0.83}}, "Si_O_Si_bridges": 43, "oxygens_on_one_Si": 9, "O_O_bonds": 0}, "structure_from_the_learned_potentials": {"cell_angstrom": [10.5, 10.5, 29.0], "elements": "O O Si O O Si O O O O Si Si O Si O O Si Si Si O Si O O O Si Si O O O O Si Si O O O O Si O O O O O Si O Si Si O Si O O O O Si O O O O O O O O Si O Si Si Si O O Si O O O O O Hf O O O O O O Hf Hf Hf Hf O Hf Hf O O O O O O O Hf O Hf O O O O O O Hf O Hf Hf O O Hf O Hf O O O O O Hf Hf Hf O O Hf O O O Hf O O O Hf Hf O O Hf O O O O Hf Hf O O O O O Eu Zr O O O Eu O O O O Eu O Zr Eu Zr O Zr O O", "tags": "1001110011011110011100101001010001101000000101000011000101100111111101012112212121111221111122222121122112221122212211111111222211122122121122221111111111111111111111", "positions_angstrom": [[1.708, 3.19, 11.638], [4.109, 6.675, 7.299], [1.584, 4.051, 7.822], [9.675, 10.125, 12.463], [7.775, 5.784, 10.704], [3.188, 2.399, 11.624], [2.352, 7.379, 5.546], [8.678, 5.124, 7.44], [6.058, 1.571, 14.263], [8.806, 3.363, 9.536], [1.629, 8.667, 6.267], [9.052, 6.015, 11.676], [0.928, 8.21, 12.47], [1.648, 8.931, 9.431], [6.526, 0.048, 12.2], [1.655, 8.47, 7.893], [7.398, 9.168, 8.356], [2.344, 7.554, 11.946], [10.118, 8.87, 11.588], [8.284, 2.395, 12.043], [3.836, 0.393, 6.124], [2.869, 3.189, 7.354], [4.128, 3.619, 12.171], [0.127, 3.354, 7.658], [4.147, 5.219, 12.328], [7.943, 5.652, 6.076], [7.91, 9.407, 5.256], [9.105, 7.625, 11.682], [6.96, 10.434, 7.435], [2.433, 7.834, 10.357], [5.672, 6.67, 7.719], [6.789, 10.482, 5.814], [5.194, 10.15, 5.574], [2.402, 10.333, 9.599], [2.489, 5.746, 11.846], [5.534, 3.272, 6.481], [8.895, 5.817, 14.758], [0.074, 8.82, 5.779], [6.182, 8.06, 8.415], [6.534, 6.389, 6.388], [7.602, 4.289, 5.203], [2.514, 9.981, 5.872], [3.943, 3.288, 6.125], [5.026, 10.317, 10.026], [9.007, 8.393, 5.981], [6.541, 0.053, 10.592], [3.984, 0.674, 7.73], [2.973, 6.073, 6.293], [8.116, 2.613, 7.106], [3.692, 1.853, 5.37], [3.582, 2.05, 10.073], [1.768, 4.49, 9.405], [9.042, 3.619, 7.954], [3.614, 4.779, 5.471], [7.008, 1.477, 5.17], [5.109, 5.867, 11.192], [8.846, 6.849, 5.428], [3.417, 1.11, 12.54], [10.464, 5.357, 11.12], [8.65, 8.45, 7.58], [5.913, 5.393, 8.687], [3.791, 0.615, 9.334], [0.16, 9.088, 10.072], [1.388, 4.627, 10.954], [7.718, 2.712, 10.582], [6.306, 5.227, 10.274], [8.928, 5.411, 13.168], [6.403, 3.671, 10.613], [7.038, 2.917, 5.94], [7.581, 9.472, 9.923], [1.665, 5.462, 7.044], [7.103, 1.394, 9.91], [0.418, 6.023, 23.824], [8.623, 2.459, 14.969], [2.628, 4.138, 19.721], [8.058, 7.764, 21.815], [5.338, 0.769, 22.01], [1.506, 2.556, 19.653], [8.102, 2.512, 23.769], [3.896, 9.572, 20.114], [0.412, 2.523, 23.829], [5.061, 9.451, 18.393], [2.418, 7.931, 19.76], [8.277, 4.201, 19.575], [2.764, 4.539, 16.584], [0.411, 9.526, 23.83], [6.81, 4.264, 23.396], [8.068, 7.567, 19.552], [9.011, 9.515, 19.982], [6.451, 0.409, 18.627], [4.614, 5.666, 16.44], [6.869, 2.683, 19.728], [8.058, 4.262, 21.811], [8.102, 9.509, 23.775], [5.337, 4.269, 22.006], [1.56, 7.774, 23.401], [0.087, 0.771, 22.013], [2.52, 0.866, 19.639], [2.808, 7.78, 21.814], [1.51, 0.451, 17.842], [3.545, 7.921, 18.133], [8.058, 0.761, 21.817], [5.337, 7.772, 22.008], [9.319, 2.498, 20.259], [7.964, 1.138, 13.624], [0.085, 7.774, 22.014], [4.222, 2.519, 22.296], [6.808, 7.764, 23.399], [6.139, 8.104, 19.433], [1.316, 9.684, 19.947], [1.558, 0.774, 23.404], [8.107, 6.008, 23.77], [9.473, 2.518, 22.298], [4.016, 2.448, 20.182], [5.661, 2.517, 23.824], [2.853, 9.525, 23.774], [3.72, 2.938, 15.704], [9.325, 0.813, 17.91], [5.365, 2.345, 18.462], [0.028, 9.571, 18.282], [9.838, 2.48, 16.54], [8.438, 10.064, 14.855], [3.445, 7.97, 12.982], [8.178, 0.969, 19.621], [2.809, 4.272, 21.81], [2.858, 6.024, 23.765], [2.856, 2.527, 23.772], [9.475, 6.018, 22.297], [1.69, 5.192, 18.222], [8.78, 8.002, 17.724], [4.063, 4.105, 18.285], [9.471, 9.521, 22.301], [6.807, 0.764, 23.401], [6.908, 5.706, 18.949], [5.665, 6.017, 23.82], [4.225, 6.02, 22.292], [9.208, 5.981, 20.172], [0.087, 4.268, 22.012], [3.774, 6.114, 20.079], [0.706, 7.562, 18.773], [1.563, 4.271, 23.399], [4.221, 9.521, 22.299], [5.66, 9.517, 23.827], [2.808, 0.778, 21.817], [7.328, 5.881, 15.189], [0.626, 8.714, 16.506], [5.654, 8.09, 16.941], [7.456, 8.261, 15.664], [0.378, 6.709, 16.847], [6.322, 3.112, 17.003], [3.423, 10.299, 15.148], [0.606, 0.914, 15.341], [4.087, 7.47, 15.112], [9.896, 5.069, 15.792], [9.1, 3.688, 17.908], [3.953, 0.842, 17.987], [9.484, 7.368, 14.961], [5.82, 3.876, 15.179], [4.494, 5.55, 13.84], [2.416, 1.251, 16.16], [0.02, 9.494, 14.519], [5.085, 6.323, 18.331], [2.039, 6.305, 15.767], [4.834, 0.066, 13.698], [1.294, 3.084, 16.531], [5.681, 8.87, 14.385]]}, "structure_after_r2SCAN": {"cell_angstrom": [10.5, 10.5, 29.0], "elements": "O O Si O O Si O O O O Si Si O Si O O Si Si Si O Si O O O Si Si O O O O Si Si O O O O Si O O O O O Si O Si Si O Si O O O O Si O O O O O O O O Si O Si Si Si O O Si O O O O O Hf O O O O O O Hf Hf Hf Hf O Hf Hf O O O O O O O Hf O Hf O O O O O O Hf O Hf Hf O O Hf O Hf O O O O O Hf Hf Hf O O Hf O O O Hf O O O Hf Hf O O Hf O O O O Hf Hf O O O O O Eu Zr O O O Eu O O O O Eu O Zr Eu Zr O Zr O O", "tags": "1001110011011110011100101001010001101000000101000011000101100111111101012112212121111221111122222121122112221122212211111111222211122122121122221111111111111111111111", "positions_angstrom": [[1.672, 3.268, 11.624], [4.109, 6.675, 7.299], [1.584, 4.051, 7.822], [9.625, 10.198, 12.322], [7.799, 5.873, 10.557], [3.15, 2.474, 11.584], [2.352, 7.379, 5.546], [8.678, 5.124, 7.44], [6.035, 1.521, 14.182], [8.794, 3.375, 9.529], [1.629, 8.667, 6.267], [9.044, 6.071, 11.57], [0.889, 8.259, 12.34], [1.618, 8.986, 9.396], [6.524, 0.075, 12.143], [1.655, 8.47, 7.893], [7.398, 9.168, 8.356], [2.323, 7.622, 11.856], [10.056, 8.925, 11.479], [8.31, 2.35, 11.996], [3.836, 0.393, 6.124], [2.869, 3.189, 7.354], [4.103, 3.708, 12.076], [0.127, 3.354, 7.658], [4.127, 5.305, 12.264], [7.943, 5.652, 6.076], [7.91, 9.407, 5.256], [9.054, 7.68, 11.648], [6.96, 10.434, 7.435], [2.422, 7.879, 10.274], [5.672, 6.67, 7.719], [6.789, 10.482, 5.814], [5.194, 10.15, 5.574], [2.344, 10.4, 9.581], [2.478, 5.824, 11.775], [5.534, 3.272, 6.481], [8.877, 5.707, 14.623], [0.074, 8.82, 5.779], [6.182, 8.06, 8.415], [6.534, 6.389, 6.388], [7.602, 4.289, 5.203], [2.514, 9.981, 5.872], [3.943, 3.288, 6.125], [4.975, 10.334, 10.025], [9.007, 8.393, 5.981], [6.501, 0.098, 10.544], [3.984, 0.674, 7.73], [2.973, 6.073, 6.293], [8.116, 2.613, 7.106], [3.692, 1.853, 5.37], [3.557, 2.102, 10.036], [1.788, 4.508, 9.385], [9.042, 3.619, 7.954], [3.614, 4.779, 5.471], [7.008, 1.477, 5.17], [5.129, 5.954, 11.162], [8.846, 6.849, 5.428], [3.364, 1.186, 12.495], [10.48, 5.471, 11.022], [8.65, 8.45, 7.58], [5.913, 5.393, 8.687], [3.754, 0.653, 9.327], [0.103, 9.111, 9.965], [1.38, 4.696, 10.916], [7.706, 2.729, 10.575], [6.318, 5.279, 10.265], [8.893, 5.378, 13.014], [6.45, 3.753, 10.716], [7.038, 2.917, 5.94], [7.579, 9.536, 9.904], [1.665, 5.462, 7.044], [7.001, 1.469, 9.867], [0.144, 6.084, 23.579], [8.498, 2.474, 14.875], [2.398, 4.168, 19.472], [7.784, 7.826, 21.57], [5.064, 0.83, 21.766], [1.284, 2.601, 19.398], [7.828, 2.574, 23.525], [3.672, 9.638, 19.878], [0.138, 2.584, 23.584], [4.869, 9.521, 18.182], [2.223, 7.999, 19.527], [8.042, 4.26, 19.358], [2.713, 4.541, 16.329], [0.137, 9.587, 23.586], [6.536, 4.325, 23.152], [7.835, 7.633, 19.373], [8.792, 9.58, 19.799], [6.253, 0.472, 18.422], [4.475, 5.738, 16.325], [6.655, 2.738, 19.542], [7.784, 4.323, 21.567], [7.828, 9.57, 23.531], [5.063, 4.33, 21.762], [1.286, 7.836, 23.156], [-0.186, 0.832, 21.768], [2.285, 0.908, 19.402], [2.534, 7.841, 21.57], [1.329, 0.458, 17.619], [3.35, 7.998, 17.884], [7.784, 0.822, 21.572], [5.063, 7.833, 21.764], [9.083, 2.564, 20.03], [7.947, 1.095, 13.552], [-0.189, 7.835, 21.77], [3.948, 2.581, 22.051], [6.534, 7.826, 23.155], [5.908, 8.164, 19.241], [1.095, 9.728, 19.728], [1.284, 0.835, 23.16], [7.833, 6.07, 23.525], [9.199, 2.579, 22.054], [3.771, 2.502, 19.96], [5.387, 2.578, 23.579], [2.58, 9.586, 23.53], [3.613, 2.957, 15.427], [9.182, 0.876, 17.734], [5.164, 2.383, 18.296], [-0.185, 9.592, 18.095], [9.771, 2.606, 16.394], [8.45, 10.019, 14.716], [3.425, 8.111, 12.848], [7.98, 1.027, 19.393], [2.535, 4.333, 21.566], [2.585, 6.085, 23.52], [2.582, 2.588, 23.528], [9.201, 6.079, 22.053], [1.543, 5.249, 17.93], [8.586, 8.14, 17.591], [3.845, 4.089, 18.065], [9.197, 9.582, 22.057], [6.533, 0.825, 23.157], [6.723, 5.79, 18.732], [5.391, 6.079, 23.576], [3.952, 6.082, 22.048], [8.969, 6.037, 19.954], [-0.187, 4.33, 21.768], [3.525, 6.167, 19.845], [0.524, 7.559, 18.613], [1.289, 4.332, 23.154], [3.947, 9.582, 22.055], [5.386, 9.578, 23.583], [2.534, 0.839, 21.573], [7.314, 5.78, 15.053], [0.517, 8.692, 16.4], [5.513, 8.182, 16.768], [7.397, 8.217, 15.518], [0.34, 6.652, 16.69], [6.155, 3.18, 16.89], [3.354, 10.221, 15.035], [0.541, 0.987, 15.11], [3.921, 7.617, 15.07], [9.888, 4.884, 15.595], [8.938, 3.761, 17.728], [3.764, 0.894, 17.776], [9.485, 7.234, 14.886], [5.831, 3.835, 14.956], [4.419, 5.635, 13.776], [2.323, 1.276, 15.973], [0.074, 9.483, 14.381], [4.895, 6.409, 18.174], [1.922, 6.286, 15.52], [4.788, 0.053, 13.585], [1.262, 3.069, 16.45], [5.652, 8.878, 14.204]]}, "run_times": ["melt and quench of 2 cells with the learned potential PET-MAD, 64 runs (166 atoms): 3,130 to 5,239 s each on 4 vCPUs (AMD EPYC, Intel Xeon).", "r²SCAN relaxation in VASP, 128 runs (166 atoms): 823 to 12,157 s each on 16 vCPUs (AMD EPYC, Intel Xeon).", "HSE06 single point in VASP, 4 runs (166 atoms): 1,653 to 2,322 s each on 16 vCPUs (AMD EPYC, Intel Xeon)."]}